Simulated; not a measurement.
{"conductor": "Al (fcc)", "boundary": "Σ19 (331)[1-10] symmetric tilt boundary", "disorientation_deg": 26.5, "series": ["The resistance of grain boundaries in Al (fcc): symmetric tilt about [1-10]", "The resistance of the Σ19 (331)[1-10] symmetric tilt boundary in cubic conductors"], "method": "Landauer transmission at zero bias between two semi-infinite perfect crystals, from plane-wave PAW DFT in our DFT code, in r²SCAN, PBEsol and LAK (the meta-GGA of Lebeda, Aschebrock and Kümmel), all on one structure. The junction's potential comes from a slab of 53 atoms, with about 15 Å or more of each crystal, k-points that span 38 Å or more, a Gaussian smearing of 0.1 eV and no search for lower electronic states. The program then solved that slab again with Fermi–Dirac occupations at 300 K, on k-points that it chose for an error of 1% in the resistance (155 inequivalent ones in r²SCAN, where the table of runs counts the first run's). Each crystal's potential comes from a bulk run of its own. The plane waves fade out smoothly around 300 eV in r²SCAN, 300 eV in PBEsol and 570 eV in LAK. The conductance per area, G, is averaged over the electrons' energies at 300 K, with the atoms at rest, and is summed over 1,072 inequivalent k-points in r²SCAN, which the program refined. With G₁ and G₂ the perfect crystals' ballistic conductances, the specific resistance is 1/G − (1/G₁ + 1/G₂)/2, a formula that takes the arriving electrons' directions to be randomised. 1 fΩ m² is 10⁻¹⁵ Ω m².", "structure_found_by": "The clean boundary is flat, ordered and at 0 K. 1,290 trials on interatomic potentials, ranked by the learned potential PET-MAD, proposed its forms. r²SCAN relaxed the best in a periodic bicrystal, whose boundaries are about 14 Å apart, and this is the lowest that ended soundly, or the simplest that ties with it. It was then set between two perfect crystals at r²SCAN's lattice, which were held at the offset of that bicrystal's grains, and r²SCAN relaxed the 20 Å between them again, in a slab with about 7 Å or more of each.", "tests": "On 15 ordered grain boundaries in 11 conductors, 25 Å of each crystal in the slab changed the resistance by at most 0.5%. Relaxing a region about 10 Å thicker around each of those boundaries changed its resistance by at most 2%. As a second code, SIESTA with TBtrans repeated 200 of our smaller ordered boundaries in PBEsol, on the same structures and by the same formula. Of those, 95 had a guest, and 183 were drawn at random. It gave no result on 2 more. Our DFT code's whole resistance differed from SIESTA's by a median 1.3%, and by at most 20%.", "lab_check": "This method missed its lab check. As a share of what measured polycrystals show for each boundary crossed, which is itself uncertain by up to twofold, the median resistance of clean coincidence boundaries was about 90% in Al, 20% in Cu and 20% in Ni. Against less certain measurements it was about 50% in Au and 80% in Mo. Aluminium's coherent twin resisted 9 times as much as in its one measurement, in each of two programs. Earlier studies by this method missed too, as real boundaries in bulk metals resisted more than the calculated ones.", "results": {"r²SCAN": {"specific_resistance_fOhm_m2": 0.375, "conductance_per_fOhm_m2": 0.9086, "perfect_crystal's_ballistic_conductance_per_fOhm_m2": 1.38, "percent_of_channels_reflected": 34.0, "program's_estimate_of_the_k_sum's_error_in_the_conductance_percent": 0.6}, "PBEsol": {"specific_resistance_fOhm_m2": 0.339, "conductance_per_fOhm_m2": 0.9751, "perfect_crystal's_ballistic_conductance_per_fOhm_m2": 1.46, "percent_of_channels_reflected": 33.0, "program's_estimate_of_the_k_sum's_error_in_the_conductance_percent": 0.6}, "LAK": {"specific_resistance_fOhm_m2": 0.384, "conductance_per_fOhm_m2": 0.8886, "perfect_crystal's_ballistic_conductance_per_fOhm_m2": 1.35, "percent_of_channels_reflected": 34.1, "program's_estimate_of_the_k_sum's_error_in_the_conductance_percent": 0.5}}, "range_across_methods_as_percent_of_their_mean": 12.4, "resistivity_that_one_such_boundary_across_a_line_every_10_nm_would_add_uOhm_cm": {"r²SCAN": 3.75, "PBEsol": 3.39, "LAK": 3.84}, "copper_calculated_likewise": {"boundary": "Σ19 (331)[1-10] symmetric tilt boundary", "specific_resistance_fOhm_m2": {"r²SCAN": 0.256, "PBEsol": 0.253, "LAK": 0.265}, "this_boundary's_over_that": {"r²SCAN": 1.5, "PBEsol": 1.3, "LAK": 1.4}}, "the_boundary": {"about": "In r²SCAN, for the clean boundary in the periodic bicrystal. A bond joins atoms within 3.41 Å. An atom is disturbed if its neighbours lie, as a root mean square, over a tenth of the shortest bond from their places in either grain.", "lattice_constants_A": [3.995, 3.995, 3.995], "energy_J_m2": 0.6, "excess_volume_A3_per_A2": 0.47, "repeat's_area_A2": 17.4, "the_boundary's_plane_is": "a mirror", "disturbed_atoms_per_nm2": 28.8, "net_bonds_missing_per_nm2": 17.3, "shortest_distances_A": {"bicrystal": {"Al–Al": 2.59}, "bulk": {"Al–Al": 2.82}}}, "its_electrons": {"method": "r²SCAN", "percent_reflected_at_0.15_eV_below_the_Fermi_level_at_it_and_0.15_eV_above": [33, 34, 34]}, "structure": {"repeat_in_the_plane_A": [[2.8246, 0.0, 0.0], [-1.4123, 6.1562, 0.0]], "lower_crystal": {"fills_the_heights_below_A": 4.361, "vectors_A": [[-2.8246, 0.0, 0.0], [-1.4123, -6.1562, 0.0], [1.4123, 2.2681, 0.9164]], "atoms_A": [["Al", 1.412, 1.944, 6.652]]}, "atoms_between_A": [["Al", 0.0, 3.561, 4.832], ["Al", 1.412, 5.831, 5.741], ["Al", 1.412, 1.94, 6.668], ["Al", 0.0, 4.21, 7.566], ["Al", 0.0, 0.331, 8.505], ["Al", 1.412, 2.612, 9.43], ["Al", 0.0, 4.847, 10.297], ["Al", 0.0, 1.024, 11.249], ["Al", 1.412, 3.218, 12.296], ["Al", 0.0, 5.529, 12.923], ["Al", 0.0, 1.586, 14.221], ["Al", 0.0, 5.529, 15.519], ["Al", 1.412, 3.218, 16.145], ["Al", 0.0, 1.024, 17.193], ["Al", 0.0, 4.847, 18.144], ["Al", 1.412, 2.612, 19.011], ["Al", 0.0, 0.331, 19.937], ["Al", 0.0, 4.21, 20.875], ["Al", 1.412, 1.94, 21.774], ["Al", 1.412, 5.831, 22.701], ["Al", 0.0, 3.561, 23.61]], "upper_crystal": {"fills_the_heights_above_A": 24.08, "vectors_A": [[2.8246, 0.0, 0.0], [1.4123, 6.1562, 0.0], [-1.4123, -2.2681, 0.9164]], "atoms_A": [["Al", 0.0, 4.212, 20.873]]}}, "run_times": ["r²SCAN relaxation between two leads, in our DFT code (37 atoms): 9 s on 16 vCPUs (AMD EPYC).", "r²SCAN transmission in our DFT code (53 atoms): 110 s on 32 vCPUs (AMD EPYC).", "PBEsol transmission in our DFT code (53 atoms): 109 s on 32 vCPUs (AMD EPYC).", "LAK transmission in our DFT code (53 atoms): 272 s on 32 vCPUs (AMD EPYC)."]}